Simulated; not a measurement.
{"formula": "Ti2Ta5Nb5", "space_group": "C2/m", "property": "Bader charges", "method": {"name": "r²SCAN, with Bader's analysis of the density", "program": "our DFT code", "known_error": "In our tests on over 100 crystals, our DFT code's and VASP's mean charges of an element differed by 0.01 e in the median, and by about 0.3 e at most, in perchlorates, where our DFT code's match a calculation with all the electrons."}, "notes": ["Sites are numbered by element in the order of the structure's list, and are given only where an element's atoms differ by 0.05 e or more.", "A Bader charge is not an oxidation state: in a salt it's usually smaller, and in an alloy it also counts how the atoms share the space.", "Our own script averages the atoms' charges, and gives any maximum of the density on a bond between two like atoms of a non-metal or metalloid to those atoms.", "Electrons between the atoms, as in an electride, count as an atom's unless the density has a maximum there.", "The values leave out spin–orbit coupling."], "caution": "The crystal's structure or ground state is in some doubt; see the notes after the results.", "structure": {"cell": {"a": 14.018, "b": 4.663, "c": 8.062, "beta": 125.42}, "sites": [["Ti", "4i", 0.3319, 0, 0.9931], ["Ta", "2a", 0, 0, 0], ["Ta", "4i", 0.0796, 0, 0.7421], ["Ta", "4i", 0.1726, 0, 0.5046], ["Nb", "2d", 0, 0.5, 0.5], ["Nb", "4i", 0.2523, 0, 0.2468], ["Nb", "4i", 0.4202, 0, 0.7478]], "relaxed_in": "r²SCAN", "starting_structure": "a calculated one from the Alexandria database"}, "values": {"mean_charges_e": {"Ti": 0.92, "Ta": -0.29, "Nb": -0.08}, "charges_of_unlike_sites_e": {"Ta1": -0.39, "Ta2": -0.39, "Ta3": -0.15, "Nb1": -0.04, "Nb2": -0.14, "Nb3": -0.03}, "mean_basin_volumes_Å3": {"Ti": 12.0, "Ta": 19.9, "Nb": 18.3}}, "ground_state": {"method": "r²SCAN", "program": "our DFT code", "energy_above_hull_meV_per_atom": 36, "magnetic_order": "antiferromagnetic"}, "notes_on_the_results": {"notes": ["The remaining notes are on the crystal's structure and ground state.", "DFT often gives a metal weak moments that the real one lacks, so this one's may not be real."]}, "run_times": {"this_property": ["Our DFT code, r²SCAN single point with Bader charges (24 atoms, 216 k-points, spin-polarised): 2.3 min on 16 vCPUs (AMD EPYC)."]}}